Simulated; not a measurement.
{"material": "amorphous SiO₂/largely crystalline HfO₂ with an oxide layer of 75% Sr and 25% Ti", "family": "dipole layers between amorphous silica and largely crystalline hafnia", "design": {"dopant": "Ti", "codopant": "Sr", "share": 75}, "added_cations_1e14_per_cm2": {"Sr": 5.44, "Ti": 1.81}, "method": "Learned potentials made this structure. NEP89 quenched the two films, and PET-MAD relaxed them, and then, with every mass set to 25 u, melted the middle of the stack at 5000 K, held it at 3200 K for 4.5 ps, cooled it to 1400 K in 9 ps and then to 100 K, and relaxed it. r²SCAN at 500 eV (PAW, Γ point, dipole correction) then relaxed it for up to 12 steps, towards 0.12 eV/Å. Atoms tagged 0 stayed where the potentials put them, and those tagged 2 moved as one body. The undoped stacks' and crystalline oxides' values were calculated beforehand in the DFT code, with the same PAW files. A threshold shift is the vacuum step of a blank, which is the same stack with a layer of HfO₂, less this stack's.", "check_against_measurements": "This method missed its check: for six elements, differences between mean shifts were 0.32 V off, where 0.25 was allowed and predicting no change gives 0.44. That supports a large change's direction, and not its size. The other quantities are unchecked. Measured with Sr alone, in other stacks: the most negative of five caps of unknown dose (Kirsch et al., Applied Physics Letters, 2008), whose shifts were 0.25 to 0.6 V in size (Sivasubramani et al., VLSI Symposium 2007). Measured with Ti alone, in other stacks: about +0.25 V for 1 nm of its oxide (Maeng et al., Applied Physics Letters 96, 082905, 2010).", "limits": "There is no silicon channel, gate metal or fixed charge, and the layer was put at the interface by hand. The potentials have no explicit long-range electrostatics. PET-MAD's energies favour large dipoles more than r²SCAN's do, so it probably exaggerates differences between layers. The slab's free faces can set its gap. The melt's height is fixed by an assumed volume for each oxide, which the added thickness mostly repeats.", "note": "This is one small glass. Its step scatters from glass to glass by 0.6 to 1.2 V, depending on the layer, so only the mean of many is a prediction. A state's shares are as the DFT code divides it among the atoms, and another division would give other shares.", "zero_of_the_shifts": "The blank only adds HfO₂ to HfO₂, which should shift nothing, yet its vacuum step lies 0.26 ± 0.05 V from that of the stack with no layer, for an unknown cause. So the zero of these shifts is unsure by about that much, and those from the blank were mostly more negative than the measured ones.", "threshold_shift_of_all_cells_V": {"mean": -0.927, "standard_error": 0.08, "cells": 128, "mean_from_the_stack_with_no_layer": -0.662}, "r2SCAN": {"vacuum_step_hafnia_less_silica_eV": -0.48, "slab_gap_eV": 4.003, "highest_filled_state_shares": {"O": 0.95, "Si": 0.03, "Hf": 0.0, "Sr": 0.02, "Ti": 0.0}, "lowest_empty_state_shares": {"O": 0.23, "Si": 0.0, "Hf": 0.09, "Sr": 0.01, "Ti": 0.68}, "threshold_shift_V": -1.146, "largest_force_left_eV_per_angstrom": 0.07, "dopants": {"Sr": {"effective_coordination_number": 5.67, "oxygen_bond_angstrom": 2.543, "share_of_its_oxygens_on_Si": 0.46, "share_of_its_oxygens_on_Hf": 0.68}, "Ti": {"effective_coordination_number": 4.12, "oxygen_bond_angstrom": 1.847, "share_of_its_oxygens_on_Si": 0.0, "share_of_its_oxygens_on_Hf": 0.78}}, "Si_O_Si_bridges": 43, "oxygens_on_one_Si": 10, "O_O_bonds": 0}, "structure_from_the_learned_potentials": {"cell_angstrom": [10.5, 10.5, 29.0], "elements": "O O O Si O Si Si Si O O O O O O Si O Si Si O O O O O O Si O Si O O Si Si Si O Si O O O Si Si O O O O O O O O Si O O O Si O Si O O O O O O Si O Si O Si O Si O Si O Si O O O O O O O Hf O O O O O O Hf Hf Hf O Hf O Hf O O Hf O O O O O O O O O O Hf O O Hf O O O O Hf O Hf Hf O O O O Hf O Hf O O Hf O O O Hf Hf O O Hf Hf Hf Hf O Hf Hf O O Hf O O O Sr Sr Sr O O Ti Sr O Ti O O O Sr O Sr", "tags": "101000111111111001111000110001010101111100111011101011100000001001110000112112112122122211111222121211211222112211112222212112211111212222212221111111111111111111", "positions_angstrom": [[5.206, 7.594, 11.282], [4.009, 0.845, 5.703], [9.994, 2.176, 12.585], [4.506, 9.771, 5.818], [3.148, 3.468, 6.171], [2.521, 4.906, 6.767], [3.273, 4.756, 9.689], [8.964, 2.979, 9.184], [5.561, 9.988, 12.483], [9.344, 4.722, 11.608], [9.637, 4.2, 14.153], [8.92, 0.25, 11.212], [2.147, 5.501, 10.563], [9.7, 8.888, 12.943], [4.267, 0.481, 12.27], [4.399, 2.02, 8.063], [7.486, 9.611, 6.01], [3.793, 1.755, 9.592], [0.966, 0.369, 11.303], [2.88, 0.404, 9.545], [7.508, 8.566, 11.634], [7.993, 0.663, 5.868], [10.472, 0.589, 6.253], [8.596, 8.468, 5.595], [6.024, 9.014, 11.291], [7.131, 5.838, 10.614], [9.773, 7.464, 6.151], [3.448, 8.718, 5.107], [9.188, 4.302, 8.281], [10.161, 1.29, 11.196], [3.411, 1.947, 6.766], [7.716, 4.482, 11.343], [0.634, 7.739, 5.262], [10.174, 3.819, 12.672], [2.069, 1.305, 7.424], [3.174, 9.762, 11.836], [1.305, 6.816, 12.799], [9.012, 9.12, 11.535], [2.065, 5.54, 12.222], [7.725, 3.285, 10.187], [2.666, 6.396, 6.059], [0.243, 10.16, 8.648], [9.561, 8.351, 10.211], [3.04, 3.162, 9.906], [1.249, 4.132, 12.64], [9.349, 5.873, 6.078], [5.872, 9.728, 9.825], [2.119, 9.951, 10.606], [1.603, 8.558, 9.908], [8.902, 1.745, 8.147], [4.635, 1.476, 10.974], [9.834, 4.478, 6.792], [4.754, 5.209, 10.164], [6.314, 6.423, 16.242], [10.226, 2.454, 10.088], [1.863, 9.152, 6.947], [10.144, 7.732, 7.728], [6.03, 9.548, 5.237], [9.42, 3.087, 5.987], [0.948, 4.583, 6.941], [9.185, 1.55, 6.546], [3.348, 5.159, 8.124], [5.711, 6.499, 10.152], [7.209, 9.273, 7.572], [2.166, 7.961, 5.833], [6.315, 4.999, 15.462], [0.149, 8.58, 9.066], [7.11, 4.051, 12.764], [1.078, 0.036, 7.309], [4.611, 9.432, 7.416], [5.838, 8.989, 8.37], [5.655, 7.423, 8.759], [8.789, 9.992, 16.46], [1.066, 1.07, 15.63], [1.685, 4.353, 23.841], [4.989, 7.336, 15.898], [10.432, 7.669, 16.478], [4.124, 0.844, 23.89], [1.413, 9.615, 19.738], [7.986, 1.238, 18.977], [1.72, 2.606, 21.884], [10.483, 2.812, 18.213], [1.684, 0.853, 23.837], [6.937, 7.847, 23.841], [5.626, 4.402, 20.194], [5.562, 4.347, 22.367], [0.313, 4.349, 22.365], [8.23, 6.096, 23.465], [5.767, 0.823, 20.271], [6.62, 2.592, 19.648], [6.269, 9.08, 17.945], [9.548, 4.732, 18.454], [0.86, 5.675, 18.026], [4.127, 4.346, 23.891], [5.561, 0.845, 22.368], [9.374, 0.849, 23.893], [8.875, 4.667, 16.626], [1.722, 9.597, 21.883], [8.78, 9.269, 19.136], [9.377, 4.348, 23.891], [0.805, 7.779, 20.177], [0.372, 4.474, 20.237], [9.693, 2.6, 22.075], [8.607, 6.561, 18.802], [0.661, 0.912, 20.3], [8.228, 9.596, 23.466], [9.698, 9.601, 22.077], [4.445, 2.596, 22.078], [6.952, 9.707, 19.704], [2.857, 4.243, 19.664], [6.972, 6.098, 21.882], [9.696, 6.098, 22.072], [3.096, 6.909, 18.285], [8.746, 8.233, 17.385], [8.014, 4.126, 19.565], [1.493, 2.707, 19.641], [8.227, 2.598, 23.468], [4.446, 9.595, 22.075], [6.973, 9.592, 21.884], [6.936, 4.35, 23.838], [1.686, 7.846, 23.835], [9.428, 0.983, 17.642], [1.723, 6.094, 21.879], [7.909, 3.642, 15.198], [6.409, 2.236, 15.059], [4.447, 6.095, 22.075], [0.311, 0.851, 22.368], [2.583, 8.677, 16.284], [3.131, 9.603, 18.813], [6.06, 7.839, 20.256], [2.284, 0.306, 16.902], [1.877, 5.966, 19.755], [9.378, 7.846, 23.887], [4.358, 0.062, 16.555], [0.314, 7.847, 22.363], [5.565, 7.845, 22.368], [2.978, 6.095, 23.463], [2.976, 2.597, 23.466], [4.126, 7.845, 23.891], [6.88, 6.004, 19.724], [2.978, 9.594, 23.465], [6.97, 2.596, 21.885], [6.934, 0.846, 23.838], [4.377, 8.588, 17.478], [3.798, 2.927, 15.873], [5.722, 2.574, 17.837], [2.009, 5.938, 15.552], [4.798, 3.561, 13.485], [4.21, 4.507, 17.728], [9.856, 6.832, 14.195], [0.613, 10.204, 17.974], [3.901, 1.309, 13.534], [5.103, 1.8, 16.252], [3.43, 7.665, 13.868], [8.959, 2.109, 16.014], [1.653, 7.044, 16.816], [2.513, 1.871, 18.167], [6.059, 6.108, 17.855], [7.671, 7.252, 15.966], [1.074, 3.477, 15.809], [3.529, 5.454, 12.867], [9.635, 0.325, 14.379]]}, "structure_after_r2SCAN": {"cell_angstrom": [10.5, 10.5, 29.0], "elements": "O O O Si O Si Si Si O O O O O O Si O Si Si O O O O O O Si O Si O O Si Si Si O Si O O O Si Si O O O O O O O O Si O O O Si O Si O O O O O O Si O Si O Si O Si O Si O Si O O O O O O O Hf O O O O O O Hf Hf Hf O Hf O Hf O O Hf O O O O O O O O O O Hf O O Hf O O O O Hf O Hf Hf O O O O Hf O Hf O O Hf O O O Hf Hf O O Hf Hf Hf Hf O Hf Hf O O Hf O O O Sr Sr Sr O O Ti Sr O Ti O O O Sr O Sr", "tags": "101000111111111001111000110001010101111100111011101011100000001001110000112112112122122211111222121211211222112211112222212112211111212222212221111111111111111111", "positions_angstrom": [[5.264, 7.63, 11.291], [4.009, 0.845, 5.703], [10.021, 2.321, 12.498], [4.506, 9.771, 5.818], [3.148, 3.468, 6.171], [2.521, 4.906, 6.767], [3.276, 4.793, 9.69], [8.982, 2.981, 9.176], [5.587, 10.056, 12.458], [9.407, 4.798, 11.442], [9.672, 4.441, 13.999], [8.951, 0.354, 11.128], [2.137, 5.594, 10.48], [9.73, 9.098, 12.94], [4.316, 0.568, 12.235], [4.399, 2.02, 8.063], [7.486, 9.611, 6.01], [3.8, 1.794, 9.587], [0.994, 0.432, 11.302], [2.882, 0.451, 9.543], [7.554, 8.655, 11.629], [7.993, 0.663, 5.868], [10.472, 0.589, 6.253], [8.596, 8.468, 5.595], [6.06, 9.061, 11.289], [7.156, 5.871, 10.541], [9.773, 7.464, 6.151], [3.448, 8.718, 5.107], [9.188, 4.302, 8.281], [10.209, 1.376, 11.156], [3.411, 1.947, 6.766], [7.784, 4.549, 11.276], [0.634, 7.739, 5.262], [10.231, 3.963, 12.565], [2.069, 1.305, 7.424], [3.206, 9.838, 11.827], [1.187, 6.95, 12.633], [9.047, 9.239, 11.522], [2.03, 5.704, 12.135], [7.754, 3.284, 10.194], [2.666, 6.396, 6.059], [0.243, 10.16, 8.648], [9.593, 8.396, 10.236], [3.05, 3.201, 9.919], [1.31, 4.246, 12.55], [9.349, 5.873, 6.078], [5.881, 9.742, 9.81], [2.134, 10.0, 10.607], [1.635, 8.601, 9.9], [8.902, 1.745, 8.147], [4.703, 1.516, 10.913], [9.834, 4.478, 6.792], [4.754, 5.238, 10.192], [6.224, 6.84, 16.02], [10.302, 2.495, 10.006], [1.863, 9.152, 6.947], [10.144, 7.732, 7.728], [6.03, 9.548, 5.237], [9.42, 3.087, 5.987], [0.948, 4.583, 6.941], [9.185, 1.55, 6.546], [3.348, 5.159, 8.124], [5.72, 6.528, 10.156], [7.209, 9.273, 7.572], [2.166, 7.961, 5.833], [6.264, 5.412, 15.248], [0.167, 8.586, 9.075], [7.201, 4.197, 12.732], [1.078, 0.036, 7.309], [4.611, 9.432, 7.416], [5.838, 8.989, 8.37], [5.655, 7.423, 8.759], [8.633, 10.501, 16.344], [1.11, 1.49, 15.339], [1.572, 4.88, 23.633], [4.878, 7.742, 15.715], [10.283, 8.207, 16.335], [4.011, 1.371, 23.682], [1.314, 10.12, 19.535], [7.826, 1.736, 18.821], [1.607, 3.134, 21.676], [10.34, 3.318, 18.047], [1.57, 1.38, 23.629], [6.823, 8.375, 23.633], [5.499, 4.925, 19.998], [5.448, 4.874, 22.159], [0.2, 4.877, 22.157], [8.116, 6.623, 23.257], [5.621, 1.337, 20.068], [6.487, 3.116, 19.476], [6.246, 9.492, 17.745], [9.424, 5.245, 18.233], [0.722, 6.219, 17.859], [4.013, 4.873, 23.683], [5.448, 1.372, 22.16], [9.261, 1.376, 23.685], [8.827, 5.16, 16.37], [1.609, 10.125, 21.675], [8.685, 9.827, 18.955], [9.264, 4.875, 23.683], [0.706, 8.296, 19.969], [0.257, 4.993, 20.032], [9.58, 3.128, 21.867], [8.477, 7.076, 18.611], [0.522, 1.424, 20.076], [8.114, 10.123, 23.258], [9.584, 10.128, 21.869], [4.331, 3.123, 21.87], [6.84, 10.243, 19.513], [2.729, 4.748, 19.416], [6.858, 6.626, 21.674], [9.582, 6.626, 21.864], [3.0, 7.386, 18.095], [8.535, 8.735, 17.219], [7.883, 4.636, 19.327], [1.369, 3.217, 19.441], [8.113, 3.125, 23.26], [4.333, 10.122, 21.867], [6.859, 10.12, 21.676], [6.823, 4.877, 23.63], [1.572, 8.374, 23.627], [9.318, 1.438, 17.563], [1.609, 6.622, 21.671], [7.862, 4.005, 15.002], [6.363, 2.604, 14.952], [4.333, 6.623, 21.867], [0.197, 1.379, 22.16], [2.51, 9.139, 16.112], [3.044, 10.054, 18.647], [5.909, 8.354, 20.04], [2.232, 0.768, 16.702], [1.772, 6.472, 19.564], [9.264, 8.373, 23.68], [4.312, 0.49, 16.461], [0.2, 8.374, 22.155], [5.451, 8.372, 22.16], [2.864, 6.622, 23.255], [2.863, 3.125, 23.258], [4.013, 8.372, 23.684], [6.747, 6.514, 19.52], [2.864, 10.122, 23.257], [6.856, 3.124, 21.677], [6.82, 1.374, 23.63], [4.305, 9.015, 17.32], [3.741, 3.311, 15.657], [5.595, 3.086, 17.674], [1.797, 6.44, 15.39], [4.757, 3.754, 13.31], [4.077, 4.984, 17.47], [9.811, 7.038, 14.19], [0.54, 10.702, 17.752], [3.947, 1.453, 13.453], [5.048, 2.216, 16.132], [3.292, 7.912, 13.763], [8.932, 2.539, 15.885], [1.497, 7.573, 16.662], [2.355, 2.385, 17.927], [5.958, 6.55, 17.639], [7.558, 7.708, 15.748], [1.01, 3.85, 15.691], [3.485, 5.692, 12.8], [9.642, 0.595, 14.322]]}, "run_times": ["melt and quench of 2 cells with the learned potential PET-MAD, 64 runs (162 atoms): 2,042 to 5,028 s each on 4 vCPUs (AMD EPYC, Intel Xeon).", "r²SCAN relaxation, 128 runs (162 atoms): 118 to 1,230 s each on 16 vCPUs (AMD EPYC, Intel Xeon).", "HSE06 single point, 4 runs (162 atoms): 370 to 527 s each on 16 vCPUs (AMD EPYC)."]}